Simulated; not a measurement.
{"formula": "Na2CuAs", "space_group": "Cmcm", "property": "phonon spectrum", "method": {"name": "harmonic phonons by finite displacements in r²SCAN", "program": "The DFT code for the forces and phonopy 4.13 for the interpolation, with our own scripts for the force constants and sums", "known_error": "In our tests of r²SCAN on insulators without moments, the highest optical frequency at Γ, without any longitudinal shift, was typically 1.3% from the measured one (91 crystals) and the entropy at 298 K 1.2% (62), with nine in ten within about 6 and 4%, but one soft polar mode was 30% too low."}, "notes": ["The force constants are from frozen waves at 6 distinct wavevectors, on a superlattice that is at least 10 Å across.", "The LO–TO splitting is from Born charges and ε∞ found by perturbation theory with r²SCAN.", "The optical frequencies at Γ are without the shift of the longitudinal modes.", "The sums over the modes are given whether or not the crystal survives to each temperature, and leave out anharmonicity and thermal expansion.", "An instability between the calculated wavevectors could be missed, as could a weak one to a uniform strain.", "The Debye temperature is that of a Debye spectrum with the same mean frequency, and can lie far from the usual one, which rests on the sound waves.", "Wavevectors q are in the reciprocal axes of the conventional cell."], "caution": "Some of these results are doubtful; see the notes after them.", "structure": {"cell": {"a": 8.806, "b": 7.154, "c": 5.255}, "sites": [["Na", "8g", 0.1741, 0.3545, 0.25], ["Cu", "4a", 0, 0, 0], ["As", "4c", 0, 0.7324, 0.25]], "relaxed_in": "r²SCAN", "starting_structure": "a calculated one from the Materials Project"}, "values": {"has_imaginary_modes": false, "highest_frequency_cm-1": 306, "optical_frequencies_at_gamma_cm-1": [97, 99, 101, 103, 114, 117, 123, 129, 134, 141, 148, 149, 153, 167, 173, 186, 192, 197, 221, 245, 296], "highest_longitudinal_frequency_at_gamma_cm-1": 306, "frequencies_at_zone_boundary_cm-1": {"q = (1, 0, 0)": [49, 54, 58, 88, 93, 95, 100, 104, 115, 128, 128, 130, 143, 156, 156, 156, 164, 175, 188, 195, 212, 226, 248, 296], "q = (0, 0, 1/2)": [60, 60, 83, 83, 98, 98, 104, 104, 110, 110, 119, 119, 145, 145, 157, 157, 185, 185, 189, 189, 199, 199, 282, 282], "q = (1/2, 1/2, 0)": [61, 66, 78, 86, 99, 102, 105, 105, 116, 118, 120, 130, 136, 144, 150, 162, 176, 178, 180, 198, 206, 212, 247, 303], "q = (1/2, 1/2, 1/2)": [71, 71, 81, 81, 99, 99, 104, 104, 113, 113, 120, 120, 135, 135, 157, 157, 179, 179, 190, 190, 211, 211, 278, 278], "q = (1, 0, 1/2)": [85, 85, 88, 88, 98, 98, 104, 104, 112, 112, 115, 115, 138, 138, 166, 166, 167, 167, 185, 185, 206, 206, 280, 280]}, "dispersion_cm-1": {"(ζ, 0, 0)": {"ζ = 0": [0, 0, 0, 97, 99, 101, 105, 114, 117, 123, 129, 134, 141, 148, 153, 154, 167, 186, 192, 197, 209, 221, 245, 296], "ζ = 1/4*": [17, 18, 42, 99, 99, 101, 106, 107, 119, 124, 129, 131, 138, 149, 155, 157, 161, 184, 190, 196, 210, 223, 246, 296], "ζ = 1/2*": [33, 35, 72, 87, 99, 101, 104, 112, 116, 126, 129, 130, 133, 153, 155, 156, 164, 170, 193, 194, 211, 225, 246, 296], "ζ = 3/4*": [45, 48, 69, 85, 96, 97, 100, 106, 119, 127, 128, 129, 140, 154, 155, 155, 164, 171, 190, 195, 212, 226, 247, 296], "ζ = 1": [49, 54, 58, 88, 93, 95, 100, 104, 115, 128, 128, 130, 143, 156, 156, 156, 164, 175, 188, 195, 212, 226, 248, 296]}, "(0, ζ, 0)": {"ζ = 0": [0, 0, 0, 97, 99, 101, 103, 114, 123, 128, 134, 141, 148, 149, 153, 155, 167, 173, 187, 192, 197, 221, 245, 306], "ζ = 1/4": [19, 36, 48, 94, 100, 100, 104, 115, 119, 126, 126, 139, 144, 144, 156, 161, 163, 174, 187, 193, 201, 217, 246, 306], "ζ = 1/2*": [27, 61, 75, 89, 99, 99, 103, 110, 111, 122, 126, 131, 136, 146, 156, 164, 174, 175, 181, 194, 207, 214, 247, 304], "ζ = 3/4*": [50, 61, 63, 89, 93, 98, 100, 105, 117, 123, 128, 129, 138, 153, 155, 165, 168, 172, 184, 194, 212, 219, 248, 299], "ζ = 1": [49, 54, 58, 88, 93, 95, 100, 104, 115, 128, 128, 130, 143, 156, 156, 156, 164, 175, 188, 195, 212, 226, 248, 296]}, "(0, 0, ζ)": {"ζ = 0": [0, 0, 0, 97, 99, 101, 103, 114, 117, 129, 134, 138, 141, 148, 149, 153, 167, 173, 186, 192, 197, 221, 259, 296], "ζ = 1/8*": [16, 25, 33, 92, 100, 103, 104, 112, 116, 128, 131, 136, 139, 139, 154, 156, 171, 177, 185, 193, 196, 217, 262, 295], "ζ = 1/4*": [31, 48, 63, 83, 100, 102, 104, 108, 113, 123, 124, 127, 138, 140, 154, 164, 180, 180, 183, 195, 196, 208, 268, 292], "ζ = 3/8*": [46, 68, 72, 85, 97, 99, 100, 109, 111, 114, 120, 123, 140, 146, 150, 170, 174, 186, 188, 196, 197, 199, 275, 288], "ζ = 1/2": [60, 60, 83, 83, 98, 98, 104, 104, 110, 110, 119, 119, 145, 145, 157, 157, 185, 185, 189, 189, 199, 199, 282, 282]}}, "density_of_states": {"bin_width_cm-1": 20, "percent_of_modes": [0, 1, 3, 7, 11, 19, 13, 8, 11, 10, 8, 0, 2, 2, 4, 1]}, "mean_frequency_cm-1": 144, "mean_frequency_by_element_cm-1": {"Na": 148, "Cu": 136, "As": 146}, "debye_temperature_of_the_mean_frequency_K": 277, "widest_gap_cm-1": 19, "branch_groups": [{"branches": 22, "range_cm-1": [0, 226], "kinetic_energy_percent": {"Na": 54, "As": 24, "Cu": 21}}, {"branches": 2, "range_cm-1": [245, 306], "kinetic_energy_percent": {"Cu": 64, "As": 34}}], "zero_point_energy_meV_per_atom": 26.8, "vibrational_free_energy_meV_per_atom": {"50 K": 26, "100 K": 22, "200 K": 0, "298 K": -33, "600 K": -178, "1000 K": -429}, "vibrational_entropy_J_per_K_mol_atoms": {"50 K": 4.1, "100 K": 13.3, "200 K": 27.5, "298 K": 36.8, "600 K": 53.8, "1000 K": 66.5}, "isochoric_heat_capacity_J_per_K_mol_atoms": {"50 K": 8.7, "100 K": 17.5, "200 K": 22.6, "298 K": 23.8, "600 K": 24.7, "1000 K": 24.8}, "isochoric_specific_heat_at_298_K_J_per_g_K": 0.517, "mean_on_site_force_constant_N_per_m": {"Na": 32, "Cu": 92, "As": 114}, "rms_displacement_along_one_axis_at_298_K_Å": null, "rms_displacement_along_one_axis_at_0_K_Å": null, "rms_displacement_by_axis_at_298_K_Å": null}, "ground_state": {"method": "r²SCAN", "program": "dft", "energy_above_hull_meV_per_atom": 0, "magnetic_order": "none"}, "notes_on_the_results": {"notes": ["No mode is imaginary at the wavevectors that were calculated. Between them the interpolation dips to 7i cm⁻¹ in a few modes, which is probably its own error. Calculated directly at q = (0, 1/4, 0), where it gave 6i, the lowest mode is 19 cm⁻¹.", "The zone's boundary is listed only where a wave doubles the cell. The softest mode there has 49% of its kinetic energy on As and 44% on Cu, and moves the atoms mostly along b.", "The displacements are unsettled and may be far off, and the sums at 50 to 200 K are less sure than the rest, since they rest on the longest waves, which the interpolation makes too soft.", "The dispersion's lines are in the reciprocal axes of the conventional cell, and run from Γ up to the wave that doubles the primitive cell. A point with * is interpolated, which is least sure for the lowest branches, and can make a real mode imaginary. At ζ = 0 the longitudinal modes have their shift for that direction. Here the interpolation may well make the lowest modes too soft.", "The remaining notes are on the crystal's structure and ground state.", "At its size, the gap in r²SCAN is typically 20 to 40% too narrow, by our tests, and can be under half the real one."]}, "run_times": {"this_property": ["r²SCAN single point, 2 runs (8 atoms): 13 s (288 k-points) and 19 s (384 k-points) on 4 vCPUs (AMD EPYC).", "r²SCAN single point, 42 runs: from 9 s (8 atoms, 288 k-points) to 2.0 min (64 atoms, 48 k-points) on 16 vCPUs (AMD EPYC), summing to 20 min.", "r²SCAN DFPT permittivity and Born charges with their ground state (8 atoms, 144 k-points, 480-point k-mesh for the density and further k-points of its own for the field's response): 5.0 min on 4 vCPUs (AMD EPYC 7R43).", "phonopy, phonon spectrum and thermal properties from given force constants (8 atoms): 3 s on 4 vCPUs (AMD EPYC).", "phonopy, phonon density of states from given force constants (8 atoms): 2 s on 4 vCPUs (AMD EPYC).", "phonopy, phonon dispersion from given force constants (8 atoms): 2 s on 4 vCPUs (AMD EPYC).", "Together these used 5.7 vCPU-hours."]}}